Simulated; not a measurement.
{"formula": "NaZn(OH)3", "space_group": "P4_2bc", "property": "orbital make-up of the electronic states", "method": {"name": "r²SCAN, with Löwdin's projections of the states", "program": "our DFT code", "known_error": "In our tests on 61 crystals, our DFT code and VASP agreed within 0.05 eV on a centre and 1 point on a share nine times in ten, but another choice of orbitals often changes a share by 10 to 60% of itself, and typically moves a centre by 0.1 eV, or by 0.3 for an early metal's d and 0.7 for a metal's p."}, "notes": ["Our DFT code projects the states on free atoms' orbitals, made orthogonal by Löwdin's method, and our own script averages over energy, so counts and shares are approximate.", "A shell's centre is the mean energy of the middle 80% of its filled states, over all its element's atoms, and its marks are the means around their 10% and 90% points. Its count includes its share of the bonds, so a formally empty shell has one too.", "What a shell has below the lowest energy that is counted, as in the 2s bands of N, O and F, is left out, so its count can be short.", "In our tests against measurement (in arXiv:1505.05245 and arXiv:2007.11150), r²SCAN put the d states of Zn and Cd 1.6 to 3.2 eV too high.", "Energies are from the valence-band top, and states are counted down to −12 eV, or −17 for Zn 3d. A shell may have gaps between its marks, so its centre is a mean and needn't be a level. Weight in a distant band can pull a mark far out, and the centre too.", "The shares of the highest filled and the lowest empty state are means over any states that are degenerate with them. Those within 0.3 eV can differ, since a flatter band nearby can outweigh that state.", "The remaining notes are on the crystal's structure and ground state.", "The gap in r²SCAN is typically 20 to 30% too narrow, by our tests."], "caution": "Some of these results are doubtful; see the notes after them.", "values": {"filled_shells": {"Zn 3d": {"electrons_per_atom": 9.9, "centre_eV": -3.62, "lower_mark_eV": -4.9, "upper_mark_eV": -1.3}, "O 2p": {"electrons_per_atom": 5.2, "centre_eV": -2.32, "lower_mark_eV": -5.6, "upper_mark_eV": -0.2}, "H 1s": {"electrons_per_atom": 0.3, "centre_eV": -5.23, "lower_mark_eV": -6.2, "upper_mark_eV": -2.8}}, "shares_within_0.3_eV_of_the_valence_band_top_percent": {"O 2p": 82, "Zn 3d": 16, "the rest": 2}, "shares_within_0.3_eV_of_the_conduction_band_bottom_percent": {"H 1s": 13, "O 2p": 6, "the rest": 81}, "shares_of_the_highest_filled_state_percent": {"O 2p": 81, "Zn 3d": 17, "the rest": 2}, "shares_of_the_lowest_empty_state_percent": {"H 1s": 13, "O 2p": 3, "the rest": 84}}, "structure": {"cell": {"a": 10.769, "c": 5.237}, "sites": [["Na", "8c", 0.0921, 0.1196, 0], ["Zn", "8c", 0.0556, 0.3076, 0.4681], ["O", "8c", 0.0662, 0.3305, 0.0893], ["O", "8c", 0.0991, 0.1327, 0.5275], ["O", "8c", 0.1223, 0.6858, 0.5326], ["H", "8c", 0.0172, 0.642, 0.0399], ["H", "8c", 0.1364, 0.811, 0.0243], ["H", "8c", 0.1412, 0.6785, 0.7139]], "relaxed_in": "r²SCAN", "starting_structure": "a calculated one from the Materials Project"}, "ground_state": {"method": "r²SCAN", "program": "our DFT code", "energy_above_hull_meV_per_atom": 0, "magnetic_order": "none"}, "notes_on_the_results": {"notes": ["The rest of the states lies in shells that aren't named, such as most elements' outer s, or in no orbital, as between the atoms. At the conduction-band bottom it is so large that the named shells are a poor description. Most metals' empty p shells aren't projected on, so their neighbours' counts and shares take in part of that weight."]}, "run_times": {"this_property": ["Our DFT code, r²SCAN single point with density of states (64 atoms, 45 k-points, 396-point k-mesh for the density of states): 2.3 min on 16 vCPUs (AMD EPYC)."]}}